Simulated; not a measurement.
{"formula": "Zr3NiAu2Al3", "space_group": "P-62m", "property": "optical response and colour of a metal", "method": {"name": "r²SCAN", "program": "dft", "known_error": "In our tests on 21 metals, its reflectance near 633 nm missed the measured one by 4 percentage points in the median, but by 19 to 28 in copper, TiN and AuAl₂, and in an earlier test by 38 in VN."}, "notes": ["The spectrum is that of independent particles, without local fields or spin–orbit coupling. The free electrons' damping isn't calculated, but taken as 0.1 eV. The transitions between bands are smeared by 0.1 eV, and their lifetimes, which would smooth peaks and dips, are left out.", "A reflectance is a flat surface's at normal incidence, and the colour is that of its mirror reflection in daylight. They and ε are means over polarisations. The film is free-standing and has that mean ε, and the sunlight is AM1.5G. The sphere is far smaller than the wavelength, and a value for a range is a mean over photon energy. The dip is the lowest clear local minimum from 390 to 750 nm, and its place is only rough.", "r²SCAN puts the filled d bands of Au too high, so any transitions from them begin too low, in a true metal by some tenths of an eV.", "The lowest plasmon is taken as the first energy at which ε₁ rises through zero with an ε₂ under 2, or under 5 if that zero is sharp. The strongest peak of energy loss can lie far higher. Over 8 eV ε₁ often grazes zero, so the plasmon can be many eV wide, and another zero could have counted. Its energy hasn't been tested against measurement."], "values": {"unscreened_plasma_energy_of_free_electrons_eV": 2.26, "least_unscreened_plasma_energy_over_polarisations_eV": 1.55, "polarisation_of_plasmon_and_onset": "along c", "lowest_plasmon_eV": 15.69, "interband_onset_eV": null, "reflectance_percent": {"450 nm": 49, "550 nm": 51, "633 nm": 55, "650 nm": 55}, "permittivity_at_633_nm": {"ε1": 2.6, "ε2": 24}, "dip_in_reflectance": {"wavelength_nm": 400, "reflectance_percent": 46}, "interband_ε2": {"0.5 eV": 39, "0.75 eV": 55, "1 eV": 51, "1.25 eV": 33, "1.5 eV": 24, "2 eV": 24, "3 eV": 13, "5 eV": 8.2}, "colour_CIELAB": {"L*": 78, "a*": 2, "b*": 3, "C*": 3}, "sunlight_absorbed_by_an_opaque_piece_percent": 44, "daylight_through_a_10_nm_film_percent": 22, "width_of_hyperbolic_range_eV": 0.0, "absorption_of_a_small_sphere_in_water_um2_per_um3": {"400 to 700 nm": 14, "700 to 1350 nm": 4.8}, "mean_interband_ε2_from_800_to_2500_nm": 42}, "structure": {"cell": {"a": 6.736, "c": 4.044}, "sites": [["Zr", "3f", 0.3984, 0, 0], ["Ni", "1a", 0, 0, 0], ["Au", "2d", "1/3", "2/3", 0.5], ["Al", "3g", 0.7633, 0, 0.5]], "relaxed_in": "r²SCAN", "starting_structure": "a calculated one from the Open Quantum Materials Database"}, "ground_state": {"method": "r²SCAN", "program": "dft", "energy_above_hull_meV_per_atom": 0, "magnetic_order": "none"}, "notes_on_the_results": {"notes": ["The free electrons' plasma energy is 2.26 eV (1.5 across c and 3.2 along c). The plasmon is given for light polarised along c, where the crystal conducts best. That polarisation's ε₁ first rises through zero at 0.42 eV, but with an ε₂ of 30 that is too damped to count as a plasmon. The lowest zero that is sharp, or has little loss, is the plasmon at 15.69 eV.", "Up to 8 eV, the mean ε₂ of the transitions between bands has local peaks of 59 at 0.8 eV and 12 at 4.5 eV. For light polarised along c, the ε₂ of the transitions between bands is already over 1 at 0.3 eV, the lowest energy that is looked at, so no onset is given. A clear window, in which it stays under 1 just above the plasmon, is looked for only where the plasmon lies under 5 eV.", "Between 0.5 and 5 eV, a small sphere of it in water absorbs with its most prominent peak at 3.92 eV, where its cross-section for each volume is 43 μm² per μm³ and ε is −0.26 + 7.1i for the polarisation that absorbs most. By 5 eV that cross-section has risen further, to 53. The sphere's plasmon needs ε₁ near −3.5 and a small ε₂.", "From 2.63 eV to 3.94 eV, ε₁ is negative for one polarisation and positive for another, and that is the widest of several such stretches. But to count as hyperbolic it has to be larger in size than ε₂ in both, and no such range is 0.05 eV wide. Within that stretch it comes nearest at 3.74 eV, where ε is −1.9 + 7.9i across c and 2.4 + 11i along c."]}, "run_times": {"this_property": ["r²SCAN single point with independent-particle optics (9 atoms, 539 k-points, 68 empty bands, k·p interpolation between the k-points): 21 min on 4 vCPUs (AMD EPYC)."]}}